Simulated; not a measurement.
{"formula": "Li3Zn2", "space_group": "R-3m", "property": "orbital make-up of the electronic states", "method": {"name": "r²SCAN, with Löwdin's projections of the states", "program": "our DFT code", "known_error": "In our tests on 61 crystals, our DFT code and VASP agreed within 0.05 eV on a centre and 1 point on a share nine times in ten, but another choice of orbitals often changes a share by 10 to 60% of itself, and typically moves a centre by 0.1 eV, or by 0.3 for an early metal's d and 0.7 for a metal's p."}, "notes": ["Our DFT code projects the states on free atoms' orbitals, made orthogonal by Löwdin's method, and our own script averages over energy, so counts and shares are approximate.", "A shell's centre is the mean energy of the middle 80% of its filled states, over all its element's atoms, and its marks are the means around their 10% and 90% points. Its count includes its share of the bonds, so a formally empty shell has one too.", "In our tests against measurement (in arXiv:1505.05245 and arXiv:2007.11150), r²SCAN put the d states of Zn and Cd 1.6 to 3.2 eV too high.", "Energies are from the Fermi level, and states are counted down to −17 eV. A shell may have gaps between its marks, so its centre is a mean and needn't be a level. Weight in a distant band can pull a mark far out, and the centre too.", "Densities of states are of both spins, and are converged to about 5%, except beside narrow peaks and in dips. Those at the Fermi level are averaged over about 0.1 eV, so beside a steep edge they take in its tail."], "caution": "Some of these results are doubtful; see the notes after them.", "structure": {"cell": {"a": 4.335, "c": 13.756}, "sites": [["Li", "3a", 0, 0, 0], ["Li", "6c", 0, 0, 0.4037], ["Zn", "6c", 0, 0, 0.1913]], "relaxed_in": "r²SCAN", "starting_structure": "a calculated one, made by putting other elements into a structure from the Materials Project or the Crystallography Open Database and relaxing it with the learned potential PET-OMat"}, "values": {"filled_shells": {"Zn 3d": {"electrons_per_atom": 10.0, "centre_eV": -7.22, "lower_mark_eV": -7.6, "upper_mark_eV": -6.9}}, "states_at_the_fermi_level_per_eV_per_atom": 0.33, "mean_states_per_eV_per_atom_in_ranges_from_the_fermi_level": {"−1.5 to 0 eV": 0.33, "−0.3 to 0 eV": 0.35, "0 to 0.3 eV": 0.29, "0 to 1.5 eV": 0.25}, "shares_at_the_fermi_level_percent": {"Zn 3d": 1, "the rest": 99}, "states_at_the_fermi_level_per_eV_per_atom_of_its_element": {"Zn 3d": 0.005}}, "ground_state": {"method": "r²SCAN", "program": "our DFT code", "energy_above_hull_meV_per_atom": 1, "magnetic_order": "none"}, "notes_on_the_results": {"notes": ["Within 1.5 eV of the Fermi level the density of states, per eV and atom and averaged over about 0.1 eV, is highest (0.40) at −0.65 eV. It stays above half of that from −2.08 to +1.28 eV, which reaches beyond those 1.5 eV. Within 1.5 eV of the Fermi level it is lowest (0.18) at the upper end of that range.", "The rest of the states lies in shells that aren't named, such as most elements' outer s, or in no orbital, as between the atoms. At the Fermi level it is so large that the named shells are a poor description. Most metals' empty p shells aren't projected on, so their neighbours' counts and shares take in part of that weight."]}, "run_times": {"this_property": ["Our DFT code, r²SCAN single point with density of states (5 atoms, 10×10×10 k-mesh, 18×18×18 k-mesh for the density of states): 10 s on 16 vCPUs (Intel Xeon)."]}}